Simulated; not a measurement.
{"step": "CH3CH(CH3)NC(CH3)NC(CH3)CH3* → CH3CH(CH3)NC(CH3)NC(CH2)CH3* + H*", "face": "δ-Ni₂Si(100)", "about": "Part of a network of reactions for the thermal atomic layer deposition of Ni2Si on itself. The slab was cut from the crystal at rev-vdW-DF2's lattice (a = 5.016, b = 3.715, c = 7.040 Å), and is 6.9 Å thick, with its lowest 44% of atoms held and Ni outermost. In rev-vdW-DF2 it had the lowest surface energy, by only 1 to 3%, of 57 endings of 9 low-index faces that aren't polar, each in its smallest cell, at chemical potentials midway between those of the film's equilibria with its two neighbouring solids. In rev-vdW-DF2's tests of this slab with Cl, CO and an adatom, a finer k-mesh than the energies' moved an energy of adsorption by up to 0.007 eV (0.5%), a wider cell (where the site was the same) by 0.009 eV (0.7%), and more held layers by 0.07 eV (5.0%), where the percentages are of those energies' mean size. The film is taken to be this form of the crystal, though it may grow in another, or be amorphous.", "method": "Plane-wave PAW DFT in our DFT code. rev-vdW-DF2 made the structures and vibrations, from starts that learned potentials proposed, and r²SCAN+rVV10, optB88-vdW and RPBE are single points on those structures. optB88-vdW is close kin to rev-vdW-DF2, so their agreement shows little, and RPBE has no dispersion, so it binds large fragments too weakly. A star marks what is adsorbed. Each fragment is alone in its cell on a clean face, where a film that grows is crowded and rough. Energies are electronic, with no zero-point energy unless they say so. The slab is Ni72Si36, with its lowest 48 atoms held, in a cell of 1.57 nm² by 25 Å, with a dipole correction. Its k-mesh is 2×2 shifted for structures and 2×2 shifted for energies, which are extrapolated from a Gaussian smearing of 0.2 eV. Each energy had a search for lower electronic states. rev-vdW-DF2's also tested for a magnet, and the other methods have spin only where it found one. Wavenumbers are with the slab held still, so by the reduced mass the stretch of a bond to one of its atoms is too low, by up to about half where that atom is much the lighter. Reactants and products are each at their lowest found, and apart, from runs that aren't among those timed here. Free molecules and solids were relaxed in rev-vdW-DF2 too, in cells and meshes of their own, and each method has one cutoff for them and the slab. Atoms count as bonded within 1.22 times the sum of their covalent radii plus 0.1 Å, and hollows of different stacking aren't told apart.", "search": "The learned potential PET-MAD began 18 scans and 40 guesses with the bonds half made, and refined the lowest, which it also tried at 24 other places. Another learned potential climbed from 32 copies of the lowest tops. DFT tried 3 of the lowest paths, and a lower one may exist. Moves between sites and conformers are taken to be faster than the step. One calculator jumped between all these structures, which is the likely cause of any warning on its trajectory's energy.", "known_errors": ["Against 15 barriers of small molecules on Ru, Rh, Ir and NiAl, derived from measurements (three are those of functionals that match molecular beams, one of them RPBE), the mean absolute error was 0.41 eV (46% of the mean size) in rev-vdW-DF2, 0.50 (55%) in r²SCAN+rVV10, 0.35 (39%) in optB88-vdW and 0.16 (18%) in RPBE. On average rev-vdW-DF2 put the 7 from the gas 0.56 eV (77%) too low, the 5 splittings on the surface 0.29 eV (31%) too low and the 3 recombinations 0.28 eV (22%) too high. In rev-vdW-DF2, 29 differences between them of over 0.2 eV (0.87 on average) were 58% off, and 86% had the right sign. So rev-vdW-DF2 missed our pass mark (0.2 eV and 25%, with differences under 50% off and 85% right in sign). RPBE met it. Trends between faces are barely tested. No measured case had a halogen, a precursor or a large ligand, or was on Mo or a silicide.", "A random 162 steps were searched again on PET-MAD alone, about three times as hard and from another seed. In rev-vdW-DF2 its top was over 0.1 eV lower (about 14% of a typical barrier) in 24, and that much higher in 11. Only 10 of the lower ones were converged saddles that lead to the products, and those were at most 0.5 eV lower.", "As a test of the program alone, VASP made r²SCAN+rVV10 single points on the same structures for 1099 steps of smaller fragments without spin. Its barriers differed from our DFT code's by a mean 0.004 eV (0.6% of their mean size), and by at most 0.03."], "outcome": "The top is a saddle that was converged on DFT's forces, with a negative curvature along its mode. DFT relaxations from its two sides gave the structures before and after it. Those could stop at 0.05 eV/Å, so either may be a shelf and no true minimum.", "top_above_the_reactants_eV": {"rev-vdW-DF2": 0.61, "r²SCAN+rVV10": 0.59, "optB88-vdW": 0.64, "RPBE": 0.73, "range": "0.14 eV, 22% of their mean size (0.05 eV without RPBE)"}, "top_above_the_free_molecule_eV": {"rev-vdW-DF2": -1.84, "r²SCAN+rVV10": -2.21, "optB88-vdW": -1.83, "RPBE": 0.13, "range": "2.34 eV, 156% of their mean size (0.38 eV without RPBE)", "signs": "differ, but only by RPBE's"}, "reaction_energy_eV": {"rev-vdW-DF2": -0.08, "r²SCAN+rVV10": -0.11, "optB88-vdW": 0.0, "RPBE": 0.16, "range": "0.27 eV, of values near zero (0.11 eV without RPBE)", "signs": "differ, but only by RPBE's"}, "rates": {"about": "By transition-state theory, at kT/h over the highest in free energy of the top and the two sides, with no tunnelling, diffusion or count of equivalent paths. Where two fragments meet, a constant is per site, and is to be multiplied by both coverages. The adsorbate's atoms vibrate harmonically on a rigid slab, with imaginary modes and those under 50 cm⁻¹ raised to that, which understates the entropy of what is loosely bound.", "°C": [200, 300, 400], "forward": {"rev-vdW-DF2_zero_point_change_to_the_top_eV": -0.13, "rev-vdW-DF2_prefactor_over_the_top_at_300_°C_per_s": "1.9e+12", "log10_rate_constant_per_s": {"rev-vdW-DF2": [7.1, 8.1, 8.7], "r²SCAN+rVV10": [7.3, 8.2, 8.9], "optB88-vdW": [6.8, 7.8, 8.5], "RPBE": [5.9, 7.0, 7.8], "range": [1.4, 1.2, 1.1], "range_without_RPBE": [0.5, 0.4, 0.4]}}, "backward": {"rev-vdW-DF2_zero_point_change_to_the_top_eV": -0.02, "rev-vdW-DF2_prefactor_over_the_top_at_300_°C_per_s": "6.5e+12", "log10_rate_constant_per_s": {"rev-vdW-DF2": [5.6, 6.9, 7.8], "r²SCAN+rVV10": [5.5, 6.8, 7.7], "optB88-vdW": [6.1, 7.3, 8.2], "RPBE": [6.9, 8.0, 8.7], "range": [1.4, 1.2, 1.0], "range_without_RPBE": [0.6, 0.5, 0.5]}}, "from_the_gas": {"about": "Of an ideal gas that is trapped at every collision, and then either leaves or takes this step, on 15 sites a nm².", "collisions_per_site_and_s_at_10_Pa": [6800.0, 6200.0, 5700.0], "log10_chance_per_collision": {"rev-vdW-DF2": [0.0, 0.0, 0.0], "r²SCAN+rVV10": [0.0, 0.0, 0.0], "optB88-vdW": [0.0, 0.0, 0.0], "RPBE": [-8.4, -8.2, -8.1], "range": [8.4, 8.2, 8.1], "range_without_RPBE": [0.0, 0.0, 0.0]}}}, "in_rev-vdW-DF2": {"apart": {"CH3CH(CH3)NC(CH3)NC(CH3)CH3*": "C to 1 Ni; N to 1 Ni (×2)", "CH3CH(CH3)NC(CH3)NC(CH2)CH3*": "C to 1 Ni (×2); N to 1 Si; N to 1 Ni", "H*": "H to 2 Ni"}, "along_the_path": {"before": {"eV_against_the_top_on_the_structures_mesh": -0.22, "parting_C6–H9_Å": 1.17, "bonded": "C to 1 Ni (×2); H to 1 Ni; N to 1 Si; N to 1 Ni"}, "top": {"eV_against_the_top_on_the_structures_mesh": 0.0, "parting_C6–H9_Å": 1.58, "bonded": "C to 1 Ni (×2); H to 1 Ni; N to 1 Si; N to 1 Ni"}, "after": {"eV_against_the_top_on_the_structures_mesh": -0.54, "parting_C6–H9_Å": 2.63, "bonded": "C to 1 Ni (×2); H to 3 Ni; N to 1 Si; N to 1 Ni"}}, "at_the_top": {"bonds_to_the_slab_Å": {"C5–Ni(s)": [2.05], "C6–Ni(s)": [2.08], "H9–Ni(s)": [1.53], "N10–Si(s)": [1.84], "N16–Ni(s)": [1.94]}, "own_bonds_Å": {"C1–C5": 1.51, "C5–C6": 1.43, "C5–N10": 1.45, "N10–C11": 1.36, "C11–C12": 1.51, "C11–N16": 1.32, "N16–C17": 1.48, "C17–C19": 1.53, "C17–C23": 1.53}, "bader_charge_e": -0.79, "bader_charges_e": {"C1": 0.04, "C5": 0.23, "C6": -0.1, "N10": -1.38, "C11": 1.01, "C12": 0.02, "N16": -1.09, "C17": 0.35, "C19": 0.02, "C23": 0.02}, "work_function_eV": {"clean": 4.96, "with_it": 3.76}, "d_band_centre_of_the_bonded_atoms_when_clean_eV": -1.34, "largest_move_of_a_slab_atom_Å": 0.55, "wavenumbers_cm-1": "818i 56 68 80 100 105 153 163 190 202 219 238 239 263 278 292 311 316 369 392 431 464 469 518 547 575 684 811 827 873 895 897 924 950 981 1000 1010 1022 1044 1080 1097 1118 1164 1222 1286 1295 1298 1330 1345 1352 1358 1359 1390 1409 1411 1419 1429 1433 1436 1441 1444 1503 1765 2684 2892 2936 2943 2952 2969 2980 3001 3007 3007 3008 3016 3039 3058 3085", "structure_Å": "C1 0.00 0.00 2.47; H2 -0.11 0.30 3.53; H3 0.85 -0.69 2.38; H4 0.22 0.91 1.89; C5 -1.28 -0.65 1.99; C6 -1.55 -2.03 2.26; H7 -2.57 -2.31 2.54; H8 -0.77 -2.62 2.75; H9 -1.70 -2.95 0.98; N10 -2.41 0.22 1.77; C11 -3.50 0.24 2.58; C12 -3.28 0.03 4.06; H13 -2.25 -0.29 4.26; H14 -3.44 0.98 4.61; H15 -3.96 -0.72 4.48; N16 -4.68 0.48 2.05; C17 -5.85 0.63 2.93; H18 -5.49 0.76 3.97; C19 -6.73 -0.62 2.88; H20 -7.13 -0.76 1.87; H21 -7.57 -0.53 3.58; H22 -6.15 -1.52 3.14; C23 -6.66 1.89 2.62; H24 -7.29 1.71 1.71; H25 -6.02 2.77 2.46; H26 -7.37 2.10 3.44; Ni(s) -1.27 -1.69 0.22; Si(s) -2.50 0.43 -0.06; Ni(s) -4.80 0.51 0.11"}}, "notes": ["Whatever has over nine atoms other than H is in a wider cell than the rest. Each energy is taken against its own cell's clean slab.", "No barrier was sought between the gas and its adsorbed state."], "run_times": ["a search for a fragment's poses with the learned potential PET-MAD (134 atoms): 2,345 s on 16 vCPUs (Intel Xeon).", "a search for a step's saddles with the learned potential PET-MAD (134 atoms): 892 s on 16 vCPUs (AMD EPYC).", "rev-vdW-DF2 search for a saddle and its ends in our DFT code, with the learned potential PET-MAD choosing the steps, 2 runs (134 atoms): 1,134 to 1,223 s each on 16 vCPUs (AMD EPYC, Intel Xeon).", "rev-vdW-DF2 relaxation of a slab in our DFT code (108 atoms): 70 s on 16 vCPUs (AMD EPYC).", "rev-vdW-DF2 single point on a slab in our DFT code, with a search for lower electronic states, 3 runs (108 to 134 atoms): 65 to 739 s each on 16 vCPUs (AMD EPYC).", "r²SCAN+rVV10 single point on a slab in our DFT code, with a search for lower electronic states, 2 runs (108 to 134 atoms): 254 to 272 s each on 16 vCPUs (AMD EPYC).", "optB88-vdW single point on a slab in our DFT code, with a search for lower electronic states, 2 runs (108 to 134 atoms): 53 to 76 s each on 16 vCPUs (AMD EPYC).", "RPBE single point on a slab in our DFT code, with a search for lower electronic states, 2 runs (108 to 134 atoms): 67 to 70 s each on 16 vCPUs (AMD EPYC, Intel Xeon).", "searches for saddles and their ends with a learned potential, and not DFT (134 atoms): 25 s on one shared H100.", "rev-vdW-DF2 force constants of an adsorbate by finite differences in our DFT code, 5 runs (134 atoms): 935 to 1,772 s each on 16 vCPUs (AMD EPYC, Intel Xeon)."]}